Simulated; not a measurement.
{"material": "Zr in Au", "family": "solutes and stacking faults in silver and gold", "design": {"metal": "Au", "solute": "Zr"}, "subject": "A solute's effect on the intrinsic stacking fault of an fcc metal", "method": "The DFT code: r²SCAN with PAW at 420 eV and Gaussian smearing of 0.2 eV, extrapolated to none. Periodic stacks of six close-packed layers of four atoms, with and without an intrinsic fault, have their atoms relaxed in a fixed cell, on a mesh of 15×15×5 k-points, or 17×17×6 in Cu. A solute's volume comes from the stress in a cube of 108 atoms, which the learned potential PET-OMat relaxes first. It has 6×6×6 k-points, or 3×3×3 where a solute off centre leaves too little symmetry, which moved three solutes' volumes by 0.3 to 0.8 Å³. Solutes from Ti to Co, Nb to Ru and Ta to Os are given a starting spin. If PET-OMat finds that a rattle lowers any stack with the solute, all four start from its rattled minima. Those stacks, and the ones with spin in Ag or Au, have 11×11×4 k-points, or 13×13×5 in Cu.", "check_against_measurements": {"summary": "Six pure metals' faults were compared with the medians of electron microscopy's values (among them Cockayne 1971, Stobbs 1971, Jenkins 1972, Carter 1977, Mills 1989 and Balk 2001), and the ratio between two of them was about 30% off. Five solutes' slopes were 1.6 mJ/m² off for each at.%, against 2.7 for predicting no change: Sn in Ag (Ruff 1967), and in Cu, where ours were all steeper, Al (Carter 1977 and others), Mn (Phil. Mag. A 56, 161, 1987), Zn (Howie 1961) and Ge (J. Phys. Soc. Japan 18 Suppl. II, 118, 1963), the last two being single alloys of 8 to 10 at.% that we set against other studies' pure Cu. A sixth, Mg in Al (Kritzinger 1967), whose measured change is within its own error, was missed by 36. Those slopes took the pure metal as the zero. After tests in thicker stacks the third layer replaced it, and the same five are then 0.95 mJ/m² off, which is no fresh test. Differences between solutes were tested only within Cu, while nothing checks a solute in Au or the added volume.", "properties": {"slope of the stacking-fault energy": {"bar": "missed, with an error of 1.6 mJ/m² on five solutes in Cu and Ag, which is just at the bar and beats the 2.7 of predicting no change, though counting an imprecise measurement in Al would make both about 15, and the slope's zero has since been changed", "least_change_taken_as_resolved": "2.4 mJ/m² per at.%"}}}, "limits": "All is at 0 K. The solute takes the place of a metal atom and lies at random, so it doesn't gather at the fault, and whether it would dissolve or precipitate isn't tested. Each solute has six images of itself two bond lengths away in its layer, with their spins parallel. The third layer is the slope's zero, which leaves out whatever the solute does from afar, as by swelling the lattice. For six solutes in Cu, five of them picked since their third layer lay far from the pure metal's value, stacks of twelve layers gave slopes within 1.0 mJ/m² of these with their own farthest layer as the zero, and within 2.6 with the pure metal as the zero. All four slopes that were checked in Cu were 0.4 to 1.2 mJ/m² too negative, so the sign of a slope smaller than that is unsure. A solute with spin starts from one state in each cell, and no lower one is sought. In the DFT code, another start lowered the unrelaxed stack with the solute beside the fault by 0.04 to 0.06 eV for Ti in Ag, by 0.02 for V in Au, and by under 0.01 for six other pairs. There 0.01 eV is 0.4 mJ/m² in the slope, so the sign of Ti's in Ag is unsure.", "values": [{"property": "volume that one dissolved atom adds", "value": 3.695, "unit": "Å³"}, {"property": "stacking-fault energy of the pure metal", "value": 32.428, "unit": "mJ/m²"}, {"property": "slope of the stacking-fault energy", "value": 0.579, "unit": "mJ/m² per at.%"}], "report": "Au is fcc here, with a = 4.124 Å and a bulk modulus of 153 GPa.\nIn the grain, Zr (in place of one Au, 12 neighbours at 2.90 Å and the next at 4.15) changes the volume by +3.70 Å³, or +21% of one Au atom's. The learned potential PET-OMat relaxed that cell, and r²SCAN's forces on it were too small to ask for a further step.\nAt 0 K, the intrinsic stacking fault of pure Au costs 32.4 mJ/m². With Zr as a quarter of the first, second or third layer from the fault, it costs 18.0, 8.0 or 9.4. In so thin a stack the solute's images can shift all three alike, so the third is taken as the zero. A random solution has the first two's differences from it on both sides of the fault, so each at.% changes the fault's energy by +0.58 mJ/m².", "cells": [{"cell": "clean grain", "dft_version": "0.2.0", "k_mesh": [6, 6, 6], "energy_eV": -1421658.4147126144, "stress_GPa": [[-0.0061, 0.0, 0.0], [0.0, -0.0061, 0.0], [0.0, 0.0, -0.0061]], "total_site_moment_bohr_magnetons": 0.0, "start_made_by": "the ideal lattice", "start_angstrom": {"symbols": ["Au", "Au", "Au", "Au", "Au", "Au", "Au", "Au", "Au", "Au", "Au", "Au", "Au", "Au", "Au", "Au", "Au", "Au", "Au", "Au", "Au", "Au", "Au", "Au", "Au", "Au", "Au", "Au", "Au", "Au", "Au", "Au", "Au", "Au", "Au", "Au", "Au", "Au", "Au", "Au", "Au", "Au", "Au", "Au", "Au", "Au", "Au", "Au", "Au", "Au", "Au", "Au", "Au", "Au", "Au", "Au", "Au", "Au", "Au", "Au", "Au", "Au", "Au", "Au", "Au", "Au", "Au", "Au", "Au", "Au", "Au", "Au", "Au", "Au", "Au", "Au", "Au", "Au", "Au", "Au", "Au", "Au", "Au", "Au", "Au", "Au", "Au", "Au", "Au", "Au", "Au", "Au", "Au", "Au", "Au", "Au", "Au", "Au", "Au", "Au", "Au", "Au", "Au", "Au", "Au", "Au", "Au", "Au"], "cell": [[12.3729, 0.0, 0.0], [0.0, 12.3729, 0.0], [0.0, 0.0, 12.3729]], "positions": [[0.0, 0.0, 0.0], [0.0, 2.06215, 2.06215], [2.06215, 0.0, 2.06215], [2.06215, 2.06215, 0.0], [0.0, 0.0, 4.1243], [0.0, 2.06215, 6.18645], [2.06215, 0.0, 6.18645], [2.06215, 2.06215, 4.1243], [0.0, 0.0, 8.2486], [0.0, 2.06215, 10.31075], [2.06215, 0.0, 10.31075], [2.06215, 2.06215, 8.2486], [0.0, 4.1243, 0.0], [0.0, 6.18645, 2.06215], [2.06215, 4.1243, 2.06215], [2.06215, 6.18645, 0.0], [0.0, 4.1243, 4.1243], [0.0, 6.18645, 6.18645], [2.06215, 4.1243, 6.18645], [2.06215, 6.18645, 4.1243], [0.0, 4.1243, 8.2486], [0.0, 6.18645, 10.31075], [2.06215, 4.1243, 10.31075], [2.06215, 6.18645, 8.2486], [0.0, 8.2486, 0.0], [0.0, 10.31075, 2.06215], [2.06215, 8.2486, 2.06215], [2.06215, 10.31075, 0.0], [0.0, 8.2486, 4.1243], [0.0, 10.31075, 6.18645], [2.06215, 8.2486, 6.18645], [2.06215, 10.31075, 4.1243], [0.0, 8.2486, 8.2486], [0.0, 10.31075, 10.31075], [2.06215, 8.2486, 10.31075], [2.06215, 10.31075, 8.2486], [4.1243, 0.0, 0.0], [4.1243, 2.06215, 2.06215], [6.18645, 0.0, 2.06215], [6.18645, 2.06215, 0.0], [4.1243, 0.0, 4.1243], [4.1243, 2.06215, 6.18645], [6.18645, 0.0, 6.18645], [6.18645, 2.06215, 4.1243], [4.1243, 0.0, 8.2486], [4.1243, 2.06215, 10.31075], [6.18645, 0.0, 10.31075], [6.18645, 2.06215, 8.2486], [4.1243, 4.1243, 0.0], [4.1243, 6.18645, 2.06215], [6.18645, 4.1243, 2.06215], [6.18645, 6.18645, 0.0], [4.1243, 4.1243, 4.1243], [4.1243, 6.18645, 6.18645], [6.18645, 4.1243, 6.18645], [6.18645, 6.18645, 4.1243], [4.1243, 4.1243, 8.2486], [4.1243, 6.18645, 10.31075], [6.18645, 4.1243, 10.31075], [6.18645, 6.18645, 8.2486], [4.1243, 8.2486, 0.0], [4.1243, 10.31075, 2.06215], [6.18645, 8.2486, 2.06215], [6.18645, 10.31075, 0.0], [4.1243, 8.2486, 4.1243], [4.1243, 10.31075, 6.18645], [6.18645, 8.2486, 6.18645], [6.18645, 10.31075, 4.1243], [4.1243, 8.2486, 8.2486], [4.1243, 10.31075, 10.31075], [6.18645, 8.2486, 10.31075], [6.18645, 10.31075, 8.2486], [8.2486, 0.0, 0.0], [8.2486, 2.06215, 2.06215], [10.31075, 0.0, 2.06215], [10.31075, 2.06215, 0.0], [8.2486, 0.0, 4.1243], [8.2486, 2.06215, 6.18645], [10.31075, 0.0, 6.18645], [10.31075, 2.06215, 4.1243], [8.2486, 0.0, 8.2486], [8.2486, 2.06215, 10.31075], [10.31075, 0.0, 10.31075], [10.31075, 2.06215, 8.2486], [8.2486, 4.1243, 0.0], [8.2486, 6.18645, 2.06215], [10.31075, 4.1243, 2.06215], [10.31075, 6.18645, 0.0], [8.2486, 4.1243, 4.1243], [8.2486, 6.18645, 6.18645], [10.31075, 4.1243, 6.18645], [10.31075, 6.18645, 4.1243], [8.2486, 4.1243, 8.2486], [8.2486, 6.18645, 10.31075], [10.31075, 4.1243, 10.31075], [10.31075, 6.18645, 8.2486], [8.2486, 8.2486, 0.0], [8.2486, 10.31075, 2.06215], [10.31075, 8.2486, 2.06215], [10.31075, 10.31075, 0.0], [8.2486, 8.2486, 4.1243], [8.2486, 10.31075, 6.18645], [10.31075, 8.2486, 6.18645], [10.31075, 10.31075, 4.1243], [8.2486, 8.2486, 8.2486], [8.2486, 10.31075, 10.31075], [10.31075, 8.2486, 10.31075], [10.31075, 10.31075, 8.2486]]}, "relaxed_by_dft_angstrom": {"symbols": ["Au", "Au", "Au", "Au", "Au", "Au", "Au", "Au", "Au", "Au", "Au", "Au", "Au", "Au", "Au", "Au", "Au", "Au", "Au", "Au", "Au", "Au", "Au", "Au", "Au", "Au", "Au", "Au", "Au", "Au", "Au", "Au", "Au", "Au", "Au", "Au", "Au", "Au", "Au", "Au", "Au", "Au", "Au", "Au", "Au", "Au", "Au", "Au", "Au", "Au", "Au", "Au", "Au", "Au", "Au", "Au", "Au", "Au", "Au", "Au", "Au", "Au", "Au", "Au", "Au", "Au", "Au", "Au", "Au", "Au", "Au", "Au", "Au", "Au", "Au", "Au", "Au", "Au", "Au", "Au", "Au", "Au", "Au", "Au", "Au", "Au", "Au", "Au", "Au", "Au", "Au", "Au", "Au", "Au", "Au", "Au", "Au", "Au", "Au", "Au", "Au", "Au", "Au", "Au", "Au", "Au", "Au", "Au"], "cell": [[12.3729, 0.0, 0.0], [0.0, 12.3729, 0.0], [0.0, 0.0, 12.3729]], "positions": [[0.0, 0.0, 0.0], [0.0, 2.06215, 2.06215], [2.06215, 0.0, 2.06215], [2.06215, 2.06215, 0.0], [0.0, 0.0, 4.1243], [0.0, 2.06215, 6.18645], [2.06215, 0.0, 6.18645], [2.06215, 2.06215, 4.1243], [0.0, 0.0, 8.2486], [0.0, 2.06215, 10.31075], [2.06215, 0.0, 10.31075], [2.06215, 2.06215, 8.2486], [0.0, 4.1243, 0.0], [0.0, 6.18645, 2.06215], [2.06215, 4.1243, 2.06215], [2.06215, 6.18645, 0.0], [0.0, 4.1243, 4.1243], [0.0, 6.18645, 6.18645], [2.06215, 4.1243, 6.18645], [2.06215, 6.18645, 4.1243], [0.0, 4.1243, 8.2486], [0.0, 6.18645, 10.31075], [2.06215, 4.1243, 10.31075], [2.06215, 6.18645, 8.2486], [0.0, 8.2486, 0.0], [0.0, 10.31075, 2.06215], [2.06215, 8.2486, 2.06215], [2.06215, 10.31075, 0.0], [0.0, 8.2486, 4.1243], [0.0, 10.31075, 6.18645], [2.06215, 8.2486, 6.18645], [2.06215, 10.31075, 4.1243], [0.0, 8.2486, 8.2486], [0.0, 10.31075, 10.31075], [2.06215, 8.2486, 10.31075], [2.06215, 10.31075, 8.2486], [4.1243, 0.0, 0.0], [4.1243, 2.06215, 2.06215], [6.18645, 0.0, 2.06215], [6.18645, 2.06215, 0.0], [4.1243, 0.0, 4.1243], [4.1243, 2.06215, 6.18645], [6.18645, 0.0, 6.18645], [6.18645, 2.06215, 4.1243], [4.1243, 0.0, 8.2486], [4.1243, 2.06215, 10.31075], [6.18645, 0.0, 10.31075], [6.18645, 2.06215, 8.2486], [4.1243, 4.1243, 0.0], [4.1243, 6.18645, 2.06215], [6.18645, 4.1243, 2.06215], [6.18645, 6.18645, 0.0], [4.1243, 4.1243, 4.1243], [4.1243, 6.18645, 6.18645], [6.18645, 4.1243, 6.18645], [6.18645, 6.18645, 4.1243], [4.1243, 4.1243, 8.2486], [4.1243, 6.18645, 10.31075], [6.18645, 4.1243, 10.31075], [6.18645, 6.18645, 8.2486], [4.1243, 8.2486, 0.0], [4.1243, 10.31075, 2.06215], [6.18645, 8.2486, 2.06215], [6.18645, 10.31075, 0.0], [4.1243, 8.2486, 4.1243], [4.1243, 10.31075, 6.18645], [6.18645, 8.2486, 6.18645], [6.18645, 10.31075, 4.1243], [4.1243, 8.2486, 8.2486], [4.1243, 10.31075, 10.31075], [6.18645, 8.2486, 10.31075], [6.18645, 10.31075, 8.2486], [8.2486, 0.0, 0.0], [8.2486, 2.06215, 2.06215], [10.31075, 0.0, 2.06215], [10.31075, 2.06215, 0.0], [8.2486, 0.0, 4.1243], [8.2486, 2.06215, 6.18645], [10.31075, 0.0, 6.18645], [10.31075, 2.06215, 4.1243], [8.2486, 0.0, 8.2486], [8.2486, 2.06215, 10.31075], [10.31075, 0.0, 10.31075], [10.31075, 2.06215, 8.2486], [8.2486, 4.1243, 0.0], [8.2486, 6.18645, 2.06215], [10.31075, 4.1243, 2.06215], [10.31075, 6.18645, 0.0], [8.2486, 4.1243, 4.1243], [8.2486, 6.18645, 6.18645], [10.31075, 4.1243, 6.18645], [10.31075, 6.18645, 4.1243], [8.2486, 4.1243, 8.2486], [8.2486, 6.18645, 10.31075], [10.31075, 4.1243, 10.31075], [10.31075, 6.18645, 8.2486], [8.2486, 8.2486, 0.0], [8.2486, 10.31075, 2.06215], [10.31075, 8.2486, 2.06215], [10.31075, 10.31075, 0.0], [8.2486, 8.2486, 4.1243], [8.2486, 10.31075, 6.18645], [10.31075, 8.2486, 6.18645], [10.31075, 10.31075, 4.1243], [8.2486, 8.2486, 8.2486], [8.2486, 10.31075, 10.31075], [10.31075, 8.2486, 10.31075], [10.31075, 10.31075, 8.2486]]}}, {"cell": "grain with one Zr", "site": "in place of one Au, 12 neighbours at 2.90 Å and the next at 4.15", "energy_from_the_grain_eV": 0.0, "k_mesh": [6, 6, 6], "energy_eV": -1412691.684071383, "stress_GPa": [[-0.3042, -0.0, -0.0], [-0.0, -0.3042, -0.0], [-0.0, -0.0, -0.3042]], "total_site_moment_bohr_magnetons": 0.0, "start_made_by": "relaxation in the learned potential PET-OMat", "start_angstrom": {"symbols": ["Zr", "Au", "Au", "Au", "Au", "Au", "Au", "Au", "Au", "Au", "Au", "Au", "Au", "Au", "Au", "Au", "Au", "Au", "Au", "Au", "Au", "Au", "Au", "Au", "Au", "Au", "Au", "Au", "Au", "Au", "Au", "Au", "Au", "Au", "Au", "Au", "Au", "Au", "Au", "Au", "Au", "Au", "Au", "Au", "Au", "Au", "Au", "Au", "Au", "Au", "Au", "Au", "Au", "Au", "Au", "Au", "Au", "Au", "Au", "Au", "Au", "Au", "Au", "Au", "Au", "Au", "Au", "Au", "Au", "Au", "Au", "Au", "Au", "Au", "Au", "Au", "Au", "Au", "Au", "Au", "Au", "Au", "Au", "Au", "Au", "Au", "Au", "Au", "Au", "Au", "Au", "Au", "Au", "Au", "Au", "Au", "Au", "Au", "Au", "Au", "Au", "Au", "Au", "Au", "Au", "Au", "Au", "Au"], "cell": [[12.3729, 0.0, 0.0], [0.0, 12.3729, 0.0], [0.0, 0.0, 12.3729]], "positions": [[0.001142, 0.002503, 0.005775], [0.001142, 2.055246, 2.058518], [2.053884, 0.002503, 2.058518], [2.053884, 2.055246, 0.005775], [0.001142, 0.002503, 4.15221], [0.001142, 2.071545, 6.192225], [2.070183, 0.002503, 6.192225], [2.064593, 2.065955, 4.131425], [0.001142, 0.002503, 8.23224], [0.001142, 2.055246, 10.325932], [2.053884, 0.002503, 10.325932], [2.064593, 2.065955, 8.253025], [0.001142, 4.148939, 0.005775], [0.001142, 6.188953, 2.074817], [2.064593, 4.128153, 2.069226], [2.070183, 6.188953, 0.005775], [0.001142, 4.132617, 4.135889], [0.001142, 6.188953, 6.192225], [2.066084, 4.128589, 6.192225], [2.066084, 6.188953, 4.131861], [0.001142, 4.132617, 8.248561], [0.001142, 6.188953, 10.309634], [2.064593, 4.128153, 10.315224], [2.066084, 6.188953, 8.25259], [0.001142, 8.228968, 0.005775], [0.001142, 10.32266, 2.058518], [2.064593, 8.249753, 2.069226], [2.053884, 10.32266, 0.005775], [0.001142, 8.245289, 4.135889], [0.001142, 10.306362, 6.192225], [2.066084, 8.249318, 6.192225], [2.064593, 10.311952, 4.131425], [0.001142, 8.245289, 8.248561], [0.001142, 10.32266, 10.325932], [2.064593, 8.249753, 10.315224], [2.064593, 10.311952, 8.253025], [4.147577, 0.002503, 0.005775], [4.126792, 2.065955, 2.069226], [6.187592, 0.002503, 2.074817], [6.187592, 2.071545, 0.005775], [4.131256, 0.002503, 4.135889], [4.127227, 2.067446, 6.192225], [6.187592, 0.002503, 6.192225], [6.187592, 2.067446, 4.131861], [4.131256, 0.002503, 8.248561], [4.126792, 2.065955, 10.315224], [6.187592, 0.002503, 10.309634], [6.187592, 2.067446, 8.25259], [4.131256, 4.132617, 0.005775], [4.127227, 6.188953, 2.070718], [6.187592, 4.128589, 2.070718], [6.187592, 6.188953, 0.005775], [4.125197, 4.126558, 4.12983], [4.126794, 6.188953, 6.192225], [6.187592, 4.128156, 6.192225], [6.187592, 6.188953, 4.131428], [4.125197, 4.126558, 8.25462], [4.127227, 6.188953, 10.313732], [6.187592, 4.128589, 10.313732], [6.187592, 6.188953, 8.253022], [4.131256, 8.245289, 0.005775], [4.126792, 10.311952, 2.069226], [6.187592, 8.249318, 2.070718], [6.187592, 10.306362, 0.005775], [4.125197, 8.251348, 4.12983], [4.127227, 10.31046, 6.192225], [6.187592, 8.24975, 6.192225], [6.187592, 10.31046, 4.131861], [4.125197, 8.251348, 8.25462], [4.126792, 10.311952, 10.315224], [6.187592, 8.249318, 10.313732], [6.187592, 10.31046, 8.25259], [8.227606, 0.002503, 0.005775], [8.248392, 2.065955, 2.069226], [10.321299, 0.002503, 2.058518], [10.321299, 2.055246, 0.005775], [8.243928, 0.002503, 4.135889], [8.247956, 2.067446, 6.192225], [10.305, 0.002503, 6.192225], [10.31059, 2.065955, 4.131425], [8.243928, 0.002503, 8.248561], [8.248392, 2.065955, 10.315224], [10.321299, 0.002503, 10.325932], [10.31059, 2.065955, 8.253025], [8.243928, 4.132617, 0.005775], [8.247956, 6.188953, 2.070718], [10.31059, 4.128153, 2.069226], [10.305, 6.188953, 0.005775], [8.249986, 4.126558, 4.12983], [8.248389, 6.188953, 6.192225], [10.309099, 4.128589, 6.192225], [10.309099, 6.188953, 4.131861], [8.249986, 4.126558, 8.25462], [8.247956, 6.188953, 10.313732], [10.31059, 4.128153, 10.315224], [10.309099, 6.188953, 8.25259], [8.243928, 8.245289, 0.005775], [8.248392, 10.311952, 2.069226], [10.31059, 8.249753, 2.069226], [10.321299, 10.32266, 0.005775], [8.249986, 8.251348, 4.12983], [8.247956, 10.31046, 6.192225], [10.309099, 8.249318, 6.192225], [10.31059, 10.311952, 4.131425], [8.249986, 8.251348, 8.25462], [8.248392, 10.311952, 10.315224], [10.31059, 8.249753, 10.315224], [10.31059, 10.311952, 8.253025]]}, "relaxed_by_dft_angstrom": {"symbols": ["Zr", "Au", "Au", "Au", "Au", "Au", "Au", "Au", "Au", "Au", "Au", "Au", "Au", "Au", "Au", "Au", "Au", "Au", "Au", "Au", "Au", "Au", "Au", "Au", "Au", "Au", "Au", "Au", "Au", "Au", "Au", "Au", "Au", "Au", "Au", "Au", "Au", "Au", "Au", "Au", "Au", "Au", "Au", "Au", "Au", "Au", "Au", "Au", "Au", "Au", "Au", "Au", "Au", "Au", "Au", "Au", "Au", "Au", "Au", "Au", "Au", "Au", "Au", "Au", "Au", "Au", "Au", "Au", "Au", "Au", "Au", "Au", "Au", "Au", "Au", "Au", "Au", "Au", "Au", "Au", "Au", "Au", "Au", "Au", "Au", "Au", "Au", "Au", "Au", "Au", "Au", "Au", "Au", "Au", "Au", "Au", "Au", "Au", "Au", "Au", "Au", "Au", "Au", "Au", "Au", "Au", "Au", "Au"], "cell": [[12.3729, 0.0, 0.0], [0.0, 12.3729, 0.0], [0.0, 0.0, 12.3729]], "positions": [[0.001142, 0.002503, 0.005775], [0.001142, 2.055246, 2.058518], [2.053885, 0.002503, 2.058518], [2.053885, 2.055246, 0.005775], [0.001142, 0.002503, 4.15221], [0.001142, 2.071545, 6.192225], [2.070183, 0.002503, 6.192225], [2.064593, 2.065954, 4.131425], [0.001142, 0.002503, 8.23224], [0.001142, 2.055246, 10.325932], [2.053885, 0.002503, 10.325932], [2.064593, 2.065954, 8.253025], [0.001142, 4.148938, 0.005775], [0.001142, 6.188953, 2.074817], [2.064593, 4.128153, 2.069226], [2.070183, 6.188953, 0.005775], [0.001142, 4.132617, 4.135889], [0.001142, 6.188953, 6.192225], [2.066085, 4.128589, 6.192225], [2.066085, 6.188953, 4.131861], [0.001142, 4.132617, 8.248561], [0.001142, 6.188953, 10.309634], [2.064593, 4.128153, 10.315224], [2.066085, 6.188953, 8.25259], [0.001142, 8.228968, 0.005775], [0.001142, 10.32266, 2.058518], [2.064593, 8.249753, 2.069226], [2.053885, 10.32266, 0.005775], [0.001142, 8.245289, 4.135889], [0.001142, 10.306362, 6.192225], [2.066085, 8.249318, 6.192225], [2.064593, 10.311952, 4.131425], [0.001142, 8.245289, 8.248561], [0.001142, 10.32266, 10.325932], [2.064593, 8.249753, 10.315224], [2.064593, 10.311952, 8.253025], [4.147577, 0.002503, 0.005775], [4.126792, 2.065954, 2.069226], [6.187592, 0.002503, 2.074817], [6.187592, 2.071545, 0.005775], [4.131256, 0.002503, 4.135889], [4.127227, 2.067446, 6.192225], [6.187592, 0.002503, 6.192225], [6.187592, 2.067446, 4.131861], [4.131256, 0.002503, 8.248561], [4.126792, 2.065954, 10.315224], [6.187592, 0.002503, 10.309634], [6.187592, 2.067446, 8.25259], [4.131256, 4.132617, 0.005775], [4.127227, 6.188953, 2.070718], [6.187592, 4.128589, 2.070718], [6.187592, 6.188953, 0.005775], [4.125197, 4.126558, 4.12983], [4.126795, 6.188953, 6.192225], [6.187592, 4.128156, 6.192225], [6.187592, 6.188953, 4.131428], [4.125197, 4.126558, 8.25462], [4.127227, 6.188953, 10.313732], [6.187592, 4.128589, 10.313732], [6.187592, 6.188953, 8.253022], [4.131256, 8.245289, 0.005775], [4.126792, 10.311952, 2.069226], [6.187592, 8.249318, 2.070718], [6.187592, 10.306362, 0.005775], [4.125197, 8.251348, 4.12983], [4.127227, 10.31046, 6.192225], [6.187592, 8.24975, 6.192225], [6.187592, 10.31046, 4.131861], [4.125197, 8.251348, 8.25462], [4.126792, 10.311952, 10.315224], [6.187592, 8.249318, 10.313732], [6.187592, 10.31046, 8.25259], [8.227606, 0.002503, 0.005775], [8.248392, 2.065954, 2.069226], [10.321299, 0.002503, 2.058518], [10.321299, 2.055246, 0.005775], [8.243928, 0.002503, 4.135889], [8.247956, 2.067446, 6.192225], [10.305, 0.002503, 6.192225], [10.31059, 2.065954, 4.131425], [8.243928, 0.002503, 8.248561], [8.248392, 2.065954, 10.315224], [10.321299, 0.002503, 10.325932], [10.31059, 2.065954, 8.253025], [8.243928, 4.132617, 0.005775], [8.247956, 6.188953, 2.070718], [10.31059, 4.128153, 2.069226], [10.305, 6.188953, 0.005775], [8.249987, 4.126558, 4.12983], [8.248389, 6.188953, 6.192225], [10.309099, 4.128589, 6.192225], [10.309099, 6.188953, 4.131861], [8.249987, 4.126558, 8.25462], [8.247956, 6.188953, 10.313732], [10.31059, 4.128153, 10.315224], [10.309099, 6.188953, 8.25259], [8.243928, 8.245289, 0.005775], [8.248392, 10.311952, 2.069226], [10.31059, 8.249753, 2.069226], [10.321299, 10.32266, 0.005775], [8.249987, 8.251348, 4.12983], [8.247956, 10.31046, 6.192225], [10.309099, 8.249318, 6.192225], [10.31059, 10.311952, 4.131425], [8.249987, 8.251348, 8.25462], [8.248392, 10.311952, 10.315224], [10.31059, 8.249753, 10.315224], [10.31059, 10.311952, 8.253025]]}}, {"cell": "close-packed stack, pure, with no fault", "dft_version": "0.2.0", "k_mesh": [15, 15, 5], "energy_eV": -315924.10330173257, "stress_GPa": [[-0.015, 0.0, -0.0], [0.0, -0.015, -0.0], [-0.0, -0.0, -0.097]], "total_site_moment_bohr_magnetons": 0.0, "start_made_by": "the ideal lattice", "start_angstrom": {"symbols": ["Au", "Au", "Au", "Au", "Au", "Au", "Au", "Au", "Au", "Au", "Au", "Au", "Au", "Au", "Au", "Au", "Au", "Au", "Au", "Au", "Au", "Au", "Au", "Au"], "cell": [[5.832217, -0.0, -0.0], [2.916108, 5.050848, -0.0], [0.0, -0.0, 14.285955]], "positions": [[0.0, 0.0, 0.0], [1.458054, 2.525424, -0.0], [2.916108, -0.0, -0.0], [4.374163, 2.525424, -0.0], [1.458054, 0.841808, 2.380993], [2.916108, 3.367232, 2.380993], [4.374163, 0.841808, 2.380993], [5.832217, 3.367232, 2.380993], [2.916108, 1.683616, 4.761985], [4.374163, 4.20904, 4.761985], [5.832217, 1.683616, 4.761985], [7.290271, 4.20904, 4.761985], [4.374163, 2.525424, 7.142978], [2.916108, -0.0, 7.142978], [1.458054, 2.525424, 7.142978], [-0.0, -0.0, 7.142978], [5.832217, 3.367232, 9.52397], [4.374163, 0.841808, 9.52397], [2.916108, 3.367232, 9.52397], [1.458054, 0.841808, 9.52397], [7.290271, 4.20904, 11.904963], [5.832217, 1.683616, 11.904963], [4.374163, 4.20904, 11.904963], [2.916108, 1.683616, 11.904963]]}, "relaxed_by_dft_angstrom": {"symbols": ["Au", "Au", "Au", "Au", "Au", "Au", "Au", "Au", "Au", "Au", "Au", "Au", "Au", "Au", "Au", "Au", "Au", "Au", "Au", "Au", "Au", "Au", "Au", "Au"], "cell": [[5.832217, 0.0, 0.0], [2.916108, 5.050848, 0.0], [0.0, 0.0, 14.285955]], "positions": [[0.0, 0.0, 0.0], [1.458054, 2.525424, 0.0], [2.916109, 0.0, 0.0], [4.374163, 2.525424, 0.0], [1.458054, 0.841808, 2.380993], [2.916108, 3.367232, 2.380993], [4.374163, 0.841808, 2.380993], [5.832217, 3.367232, 2.380993], [2.916108, 1.683616, 4.761985], [4.374162, 4.20904, 4.761985], [5.832217, 1.683616, 4.761985], [7.290271, 4.20904, 4.761985], [4.374163, 2.525424, 7.142978], [2.916109, 0.0, 7.142978], [1.458054, 2.525424, 7.142978], [0.0, 0.0, 7.142978], [5.832217, 3.367232, 9.52397], [4.374163, 0.841808, 9.52397], [2.916108, 3.367232, 9.52397], [1.458054, 0.841808, 9.52397], [7.290271, 4.20904, 11.904963], [5.832217, 1.683616, 11.904963], [4.374162, 4.20904, 11.904963], [2.916108, 1.683616, 11.904963]]}}, {"cell": "close-packed stack, pure, with a fault", "dft_version": "0.2.0", "k_mesh": [15, 15, 5], "energy_eV": -315924.04367956345, "stress_GPa": [[0.1428, 0.0055, 0.0061], [0.0055, 0.1492, -0.0035], [0.0061, -0.0035, -0.6227]], "total_site_moment_bohr_magnetons": 0.0, "start_made_by": "the ideal lattice", "start_angstrom": {"symbols": ["Au", "Au", "Au", "Au", "Au", "Au", "Au", "Au", "Au", "Au", "Au", "Au", "Au", "Au", "Au", "Au", "Au", "Au", "Au", "Au", "Au", "Au", "Au", "Au"], "cell": [[5.832217, -0.0, -0.0], [2.916108, 5.050848, -0.0], [-1.458054, 0.841808, 14.285955]], "positions": [[0.0, 0.0, 0.0], [1.458054, 2.525424, -0.0], [2.916108, -0.0, -0.0], [4.374163, 2.525424, -0.0], [1.458054, 0.841808, 2.380993], [2.916108, 3.367232, 2.380993], [4.374163, 0.841808, 2.380993], [5.832217, 3.367232, 2.380993], [2.916108, 1.683616, 4.761985], [4.374163, 4.20904, 4.761985], [5.832217, 1.683616, 4.761985], [7.290271, 4.20904, 4.761985], [4.374163, 2.525424, 7.142978], [5.832217, 5.050848, 7.142978], [1.458054, 2.525424, 7.142978], [2.916108, 5.050848, 7.142978], [5.832217, 3.367232, 9.52397], [4.374163, 0.841808, 9.52397], [2.916108, 3.367232, 9.52397], [1.458054, 0.841808, 9.52397], [1.458054, 4.20904, 11.904963], [0.0, 1.683616, 11.904963], [4.374163, 4.20904, 11.904963], [2.916108, 1.683616, 11.904963]]}, "relaxed_by_dft_angstrom": {"symbols": ["Au", "Au", "Au", "Au", "Au", "Au", "Au", "Au", "Au", "Au", "Au", "Au", "Au", "Au", "Au", "Au", "Au", "Au", "Au", "Au", "Au", "Au", "Au", "Au"], "cell": [[5.832217, 0.0, 0.0], [2.916108, 5.050848, 0.0], [-1.458054, 0.841808, 14.285955]], "positions": [[-7.6e-05, 4.4e-05, 0.008715], [1.457978, 2.525468, 0.008715], [2.916033, 4.4e-05, 0.008715], [4.374087, 2.525468, 0.008715], [1.45807, 0.841799, 2.394103], [2.916124, 3.367223, 2.394103], [4.374178, 0.841799, 2.394103], [5.832232, 3.367223, 2.394103], [2.916099, 1.683621, 4.766628], [4.374153, 4.209045, 4.766628], [5.832208, 1.683621, 4.766628], [7.290262, 4.209045, 4.766628], [4.374172, 2.525419, 7.138335], [5.832226, 5.050843, 7.138335], [1.458063, 2.525419, 7.138335], [2.916117, 5.050843, 7.138335], [5.832201, 3.367241, 9.51086], [4.374147, 0.841817, 9.51086], [2.916093, 3.367241, 9.51086], [1.458039, 0.841817, 9.51086], [1.45813, 4.208996, 11.896248], [7.6e-05, 1.683572, 11.896248], [4.374238, 4.208996, 11.896248], [2.916184, 1.683572, 11.896248]]}}, {"cell": "close-packed stack, one Zr, with no fault", "k_mesh": [15, 15, 5], "energy_eV": -306956.78027081053, "stress_GPa": [[-0.2706, 0.0, -0.0], [0.0, -0.2706, 0.0], [-0.0, 0.0, -0.1181]], "total_site_moment_bohr_magnetons": 0.0, "start_made_by": "the ideal lattice", "start_angstrom": {"symbols": ["Zr", "Au", "Au", "Au", "Au", "Au", "Au", "Au", "Au", "Au", "Au", "Au", "Au", "Au", "Au", "Au", "Au", "Au", "Au", "Au", "Au", "Au", "Au", "Au"], "cell": [[5.849187, -0.0, 0.0], [2.924594, 5.065545, 0.0], [0.0, 0.0, 14.327524]], "positions": [[0.0, 0.0, 0.0], [1.462297, 2.532772, 0.0], [2.924594, -0.0, 0.0], [4.38689, 2.532772, 0.0], [1.462297, 0.844257, 2.387921], [2.924594, 3.37703, 2.387921], [4.38689, 0.844257, 2.387921], [5.849187, 3.37703, 2.387921], [2.924594, 1.688515, 4.775841], [4.38689, 4.221287, 4.775841], [5.849187, 1.688515, 4.775841], [7.311484, 4.221287, 4.775841], [4.38689, 2.532772, 7.163762], [2.924594, 0.0, 7.163762], [1.462297, 2.532772, 7.163762], [0.0, 0.0, 7.163762], [5.849187, 3.37703, 9.551683], [4.38689, 0.844257, 9.551683], [2.924594, 3.37703, 9.551683], [1.462297, 0.844257, 9.551683], [7.311484, 4.221287, 11.939604], [5.849187, 1.688515, 11.939604], [4.38689, 4.221287, 11.939604], [2.924594, 1.688515, 11.939604]]}, "relaxed_by_dft_angstrom": {"symbols": ["Zr", "Au", "Au", "Au", "Au", "Au", "Au", "Au", "Au", "Au", "Au", "Au", "Au", "Au", "Au", "Au", "Au", "Au", "Au", "Au", "Au", "Au", "Au", "Au"], "cell": [[5.849187, 0.0, 0.0], [2.924594, 5.065545, 0.0], [0.0, 0.0, 14.327524]], "positions": [[-0.0, -0.0, 0.0], [1.462297, 2.532772, 0.0], [2.924593, -0.0, 0.0], [4.38689, 2.532772, 0.0], [1.452681, 0.838705, 2.378975], [2.924594, 3.388133, 2.378975], [4.396506, 0.838705, 2.378975], [5.849187, 3.37703, 2.429235], [2.924594, 1.688515, 4.787249], [4.385275, 4.22222, 4.78816], [5.849187, 1.686649, 4.78816], [7.3131, 4.22222, 4.78816], [4.38689, 2.532772, 7.163762], [2.924593, -0.0, 7.163762], [1.462297, 2.532772, 7.163762], [-0.0, -0.0, 7.163762], [5.849187, 3.37703, 9.540275], [4.388506, 0.843325, 9.539364], [2.924594, 3.378895, 9.539364], [1.460681, 0.843325, 9.539364], [7.3211, 4.226839, 11.948549], [5.849187, 1.677411, 11.948549], [4.377275, 4.226839, 11.948549], [2.924594, 1.688515, 11.89829]]}}, {"cell": "close-packed stack, one Zr in layer 1 from a fault", "k_mesh": [15, 15, 5], "energy_eV": -306956.74706031336, "stress_GPa": [[-0.1536, -0.0049, -0.0519], [-0.0049, -0.1593, 0.0299], [-0.0519, 0.0299, -0.3076]], "total_site_moment_bohr_magnetons": 0.0, "start_made_by": "the ideal lattice", "start_angstrom": {"symbols": ["Zr", "Au", "Au", "Au", "Au", "Au", "Au", "Au", "Au", "Au", "Au", "Au", "Au", "Au", "Au", "Au", "Au", "Au", "Au", "Au", "Au", "Au", "Au", "Au"], "cell": [[5.849187, -0.0, 0.0], [2.924594, 5.065545, 0.0], [-1.462297, 0.844257, 14.327524]], "positions": [[0.0, 0.0, 0.0], [1.462297, 2.532772, 0.0], [2.924594, -0.0, 0.0], [4.38689, 2.532772, 0.0], [1.462297, 0.844257, 2.387921], [2.924594, 3.37703, 2.387921], [4.38689, 0.844257, 2.387921], [5.849187, 3.37703, 2.387921], [2.924594, 1.688515, 4.775841], [4.38689, 4.221287, 4.775841], [5.849187, 1.688515, 4.775841], [7.311484, 4.221287, 4.775841], [4.38689, 2.532772, 7.163762], [5.849187, 5.065545, 7.163762], [1.462297, 2.532772, 7.163762], [2.924594, 5.065545, 7.163762], [5.849187, 3.37703, 9.551683], [4.38689, 0.844257, 9.551683], [2.924594, 3.37703, 9.551683], [1.462297, 0.844257, 9.551683], [1.462297, 4.221287, 11.939604], [0.0, 1.688515, 11.939604], [4.38689, 4.221287, 11.939604], [2.924594, 1.688515, 11.939604]]}, "relaxed_by_dft_angstrom": {"symbols": ["Zr", "Au", "Au", "Au", "Au", "Au", "Au", "Au", "Au", "Au", "Au", "Au", "Au", "Au", "Au", "Au", "Au", "Au", "Au", "Au", "Au", "Au", "Au", "Au"], "cell": [[5.849187, 0.0, 0.0], [2.924594, 5.065545, 0.0], [-1.462297, 0.844257, 14.327524]], "positions": [[-0.00676, 0.003903, 0.000167], [1.462435, 2.532693, -0.001972], [2.919457, 0.003077, 0.012286], [4.381657, 2.535682, 0.012286], [1.461756, 0.835752, 2.390322], [2.931689, 3.381751, 2.390322], [4.406365, 0.833014, 2.396198], [5.854005, 3.374248, 2.422247], [2.929687, 1.685574, 4.798209], [4.392408, 4.218102, 4.795355], [5.858117, 1.686144, 4.782599], [7.318002, 4.214739, 4.782599], [4.392879, 2.530636, 7.1623], [5.854032, 5.061426, 7.1623], [1.460719, 2.533683, 7.162898], [2.922278, 5.066882, 7.157003], [5.851763, 3.375543, 9.540027], [4.382293, 0.846911, 9.540307], [2.918551, 3.374664, 9.524975], [1.461324, 0.850672, 9.524975], [1.457335, 4.242312, 11.93887], [-0.020689, 1.682299, 11.93887], [4.38114, 4.224607, 11.895348], [2.918177, 1.692219, 11.946755]]}}, {"cell": "close-packed stack, one Zr in layer 2 from a fault", "k_mesh": [15, 15, 5], "energy_eV": -306956.7655063935, "stress_GPa": [[-0.2397, 0.019, -0.0145], [0.019, -0.2177, 0.0084], [-0.0145, 0.0084, -0.2263]], "total_site_moment_bohr_magnetons": 0.0, "start_made_by": "the ideal lattice", "start_angstrom": {"symbols": ["Au", "Au", "Au", "Au", "Zr", "Au", "Au", "Au", "Au", "Au", "Au", "Au", "Au", "Au", "Au", "Au", "Au", "Au", "Au", "Au", "Au", "Au", "Au", "Au"], "cell": [[5.849187, -0.0, 0.0], [2.924594, 5.065545, 0.0], [-1.462297, 0.844257, 14.327524]], "positions": [[0.0, 0.0, 0.0], [1.462297, 2.532772, 0.0], [2.924594, -0.0, 0.0], [4.38689, 2.532772, 0.0], [1.462297, 0.844257, 2.387921], [2.924594, 3.37703, 2.387921], [4.38689, 0.844257, 2.387921], [5.849187, 3.37703, 2.387921], [2.924594, 1.688515, 4.775841], [4.38689, 4.221287, 4.775841], [5.849187, 1.688515, 4.775841], [7.311484, 4.221287, 4.775841], [4.38689, 2.532772, 7.163762], [5.849187, 5.065545, 7.163762], [1.462297, 2.532772, 7.163762], [2.924594, 5.065545, 7.163762], [5.849187, 3.37703, 9.551683], [4.38689, 0.844257, 9.551683], [2.924594, 3.37703, 9.551683], [1.462297, 0.844257, 9.551683], [1.462297, 4.221287, 11.939604], [0.0, 1.688515, 11.939604], [4.38689, 4.221287, 11.939604], [2.924594, 1.688515, 11.939604]]}, "relaxed_by_dft_angstrom": {"symbols": ["Au", "Au", "Au", "Au", "Zr", "Au", "Au", "Au", "Au", "Au", "Au", "Au", "Au", "Au", "Au", "Au", "Au", "Au", "Au", "Au", "Au", "Au", "Au", "Au"], "cell": [[5.849187, 0.0, 0.0], [2.924594, 5.065545, 0.0], [-1.462297, 0.844257, 14.327524]], "positions": [[-0.002649, 0.009585, 0.020993], [1.452672, 2.530274, 0.020993], [2.900119, 0.01413, 0.013775], [4.385085, 2.533815, -0.038942], [1.460681, 0.84519, 2.388989], [2.923867, 3.37745, 2.397997], [4.385619, 0.844606, 2.399264], [5.84825, 3.377957, 2.399264], [2.926181, 1.677704, 4.765967], [4.397046, 4.225318, 4.765967], [5.870312, 1.676318, 4.772021], [7.313785, 4.219959, 4.823512], [4.392514, 2.529526, 7.172642], [5.852945, 5.063375, 7.184265], [1.473347, 2.527422, 7.164309], [2.934753, 5.05865, 7.164309], [5.853497, 3.371543, 9.539837], [4.393797, 0.843268, 9.539837], [2.922046, 3.3785, 9.548048], [1.457852, 0.846823, 9.538952], [1.452111, 4.227168, 11.929083], [-0.008139, 1.693214, 11.930807], [4.383994, 4.226145, 11.916678], [2.918938, 1.688594, 11.916678]]}}, {"cell": "close-packed stack, one Zr in layer 3 from a fault", "k_mesh": [15, 15, 5], "energy_eV": -306956.76297750947, "stress_GPa": [[-0.2137, 0.0059, -0.0286], [0.0059, -0.2069, 0.0165], [-0.0286, 0.0165, -0.2674]], "total_site_moment_bohr_magnetons": 0.0, "start_made_by": "the ideal lattice", "start_angstrom": {"symbols": ["Au", "Au", "Au", "Au", "Au", "Au", "Au", "Au", "Zr", "Au", "Au", "Au", "Au", "Au", "Au", "Au", "Au", "Au", "Au", "Au", "Au", "Au", "Au", "Au"], "cell": [[5.849187, -0.0, 0.0], [2.924594, 5.065545, 0.0], [-1.462297, 0.844257, 14.327524]], "positions": [[0.0, 0.0, 0.0], [1.462297, 2.532772, 0.0], [2.924594, -0.0, 0.0], [4.38689, 2.532772, 0.0], [1.462297, 0.844257, 2.387921], [2.924594, 3.37703, 2.387921], [4.38689, 0.844257, 2.387921], [5.849187, 3.37703, 2.387921], [2.924594, 1.688515, 4.775841], [4.38689, 4.221287, 4.775841], [5.849187, 1.688515, 4.775841], [7.311484, 4.221287, 4.775841], [4.38689, 2.532772, 7.163762], [5.849187, 5.065545, 7.163762], [1.462297, 2.532772, 7.163762], [2.924594, 5.065545, 7.163762], [5.849187, 3.37703, 9.551683], [4.38689, 0.844257, 9.551683], [2.924594, 3.37703, 9.551683], [1.462297, 0.844257, 9.551683], [1.462297, 4.221287, 11.939604], [0.0, 1.688515, 11.939604], [4.38689, 4.221287, 11.939604], [2.924594, 1.688515, 11.939604]]}, "relaxed_by_dft_angstrom": {"symbols": ["Au", "Au", "Au", "Au", "Au", "Au", "Au", "Au", "Zr", "Au", "Au", "Au", "Au", "Au", "Au", "Au", "Au", "Au", "Au", "Au", "Au", "Au", "Au", "Au"], "cell": [[5.849187, 0.0, 0.0], [2.924594, 5.065545, 0.0], [-1.462297, 0.844257, 14.327524]], "positions": [[-0.00275, 0.001588, -0.005766], [1.464837, 2.531306, -0.012589], [2.921971, 0.002611, 0.003059], [4.383319, 2.533738, 0.003059], [1.461522, 0.852916, 2.408392], [2.916708, 3.373372, 2.408392], [4.370304, 0.853833, 2.40567], [5.848006, 3.377712, 2.360798], [2.924499, 1.688569, 4.776058], [4.38653, 4.221496, 4.780211], [5.849367, 1.688076, 4.780868], [7.311954, 4.221351, 4.780868], [4.387923, 2.522361, 7.149187], [5.85872, 5.069856, 7.149187], [1.481199, 2.521859, 7.153441], [2.925796, 5.064851, 7.203478], [5.851588, 3.375643, 9.554082], [4.386174, 0.844671, 9.566485], [2.931312, 3.374158, 9.542736], [1.468143, 0.839875, 9.542736], [1.462919, 4.219187, 11.930045], [0.00213, 1.689026, 11.930045], [4.380776, 4.224817, 11.932334], [2.915676, 1.693663, 11.932468]]}}], "run_times": ["r²SCAN equation of state in the DFT code (1 atoms): 14 s on 16 vCPUs (Intel Xeon).", "vibrations with the learned potential PET-OMat (108 atoms): 68 s on 16 vCPUs (Intel Xeon).", "search for sites, and vibrations, with the learned potential PET-OMat (108 atoms): 126 s on 16 vCPUs (AMD EPYC).", "r²SCAN relaxation, 4 runs (24 to 108 atoms): 36 to 164 s each on 16 vCPUs (AMD EPYC).", "r²SCAN relaxation, 4 runs (24 atoms): 57 to 532 s each on 60 vCPUs (AMD EPYC).", "search for states of lower symmetry with the learned potential PET-OMat (24 atoms): 14 s on 16 vCPUs (Intel Xeon)."]}